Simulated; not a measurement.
{"material": "ZrRh₃ on SiGe(001)", "family": "metallic compounds on silicon and germanium", "design": {"semiconductor": "SiGe", "face": "(001)", "contact": "ZrRh3"}, "name": "ZrRh₃ on SiGe(001)", "semiconductor": "SiGe", "semiconductor_face": "(001)", "contact": "ZrRh3", "contact_structure": "relaxed from COD 1539035", "contact_space_group": "Pm-3m", "spin": "none, so any magnetic order is left out", "terminating_element": null, "segregated_element": null, "method": "Periodic cells of alternating semiconductor and contact, each with two interfaces and its own orientation of the contact, which takes the strain. The learned potential PET-MAD chose each cell's endings and arrangement. Our DFT code then relaxed all but the semiconductor's middle in r²SCAN (PAW, 480 eV). A barrier joins r²SCAN's Fermi level to the bulk's HSE06 band edges through the electrostatic potential in that middle, with spin–orbit coupling in the valence edge. It and the interface energy are means of the cell's two interfaces. The interface energy is against the bulk semiconductor and the strained contact, whose strain energy is the learned potential's, at the chemical potentials given, which are in the middle of any range that is left free, and against the pure element for any added atoms. That with no reservoir has each cell at the potentials that favour it least, of those that the two crystals allow. A relaxation has settled once its forces are under 0.12 eV/Å and the next step promises under 0.03 eV, or once they are under 0.35 eV/Å and two steps have gained under 0.03 eV.", "check_against_measurements": {"summary": "This method failed its comparison with measurements on such contacts. Against published barriers of 12 compound contacts on Si and Ge, half of them sputtered nitrides and most with one reading, it was 0.30 eV off (root mean square). The difference between two contacts was 0.36 eV off, which is worse than the 0.26 eV of predicting none, and had the right sign in only 7 of 18 pairs that differ by 0.2 eV or more. Three of the nitrides, including the worst miss, had an amorphous layer at the interface, which the calculation lacks, but it fails without them too. SiGe and interface energies are unchecked. So these values are this method's, and aren't known to be a real contact's.", "properties": {}}, "notes": ["every interface is clean and at 0 K; the search lets the outer 3 to 4 Å of each crystal mix, which for a reactive metal can take up most or all of the contact, as that may be only 11 Å thick", "the search is short and can miss the lowest arrangement, and the barriers have no image lowering or band bending", "the k-mesh is shifted to leave out the zone's centre, so states at a band's very edge aren't sampled; a negative barrier means that the Fermi level lies in the band, and its size is rough", "VASP supplied the band edges' small steps from the k-mesh to the true extrema, and the spin–orbit shift", "SiGe is an ordered crystal, which stands for the alloy with equal parts"], "caution": "Some of these results are doubtful; see the notes after them.", "electron_barrier_eV": 0.62, "hole_barrier_eV": 0.42, "hse06_band_gap_eV": 1.03, "interface_energy_J_per_m2": -0.48, "interface_energy_with_no_reservoir_J_per_m2": -0.34, "values_are": "means over the cells", "cells_without_a_result": 0, "barrier_standard_error_eV": 0.1, "barrier_standard_error_is": "from these cells' scatter", "chemical_potentials_against_the_elements_eV": {"Si": 0.01, "Ge": 0.01, "Zr": -1.5, "Rh": -0.49}, "cells": [{"contact_face": "(100)", "contact_strains_percent": [-0.2, -0.2], "area_angstrom2": 76.9, "formula": "Ge40Rh54Si45Zr17", "electron_barrier_eV": 0.53, "hole_barrier_eV": 0.51, "interface_energy_J_per_m2": -0.43, "rough_electron_barriers_at_the_semiconductors_upper_and_lower_faces_from_the_field_in_its_middle_eV": [0.47, 0.59], "depth_of_the_deepest_atom_whose_bonding_differs_from_the_bulks_angstrom": 5.6, "k_mesh": [4, 4, 1], "largest_force_eV_per_angstrom": 0.091, "relaxation_settled": true, "thickest_mixed_layer_angstrom": 3.1, "contact_atoms": 71, "contact_atoms_over_3.6_angstrom_from_the_semiconductors": 31, "structure_from_the_learned_potential": {"lattice_angstrom": [[3.921, 7.841, 0.0], [-7.841, 3.921, 0.0], [3.344, -1.375, 36.273]], "species": ["Zr", "Zr", "Zr", "Zr", "Rh", "Rh", "Rh", "Rh", "Zr", "Rh", "Si", "Si", "Rh", "Si", "Rh", "Rh", "Rh", "Rh", "Si", "Si", "Rh", "Ge", "Ge", "Rh", "Rh", "Rh", "Ge", "Ge", "Ge", "Zr", "Si", "Si", "Si", "Si", "Si", "Ge", "Ge", "Ge", "Ge", "Ge", "Si", "Si", "Si", "Si", "Si", "Ge", "Ge", "Ge", "Ge", "Ge", "Si", "Si", "Si", "Si", "Si", "Ge", "Ge", "Ge", "Ge", "Ge", "Si", "Si", "Si", "Si", "Si", "Ge", "Ge", "Ge", "Ge", "Ge", "Si", "Si", "Si", "Si", "Si", "Ge", "Ge", "Ge", "Ge", "Ge", "Si", "Si", "Si", "Si", "Si", "Si", "Ge", "Ge", "Ge", "Ge", "Ge", "Si", "Zr", "Si", "Si", "Si", "Ge", "Rh", "Ge", "Ge", "Rh", "Ge", "Ge", "Si", "Si", "Rh", "Rh", "Rh", "Rh", "Rh", "Rh", "Si", "Rh", "Si", "Rh", "Si", "Rh", "Rh", "Zr", "Rh", "Zr", "Zr", "Rh", "Zr", "Rh", "Zr", "Rh", "Rh", "Rh", "Rh", "Rh", "Rh", "Rh", "Rh", "Rh", "Rh", "Zr", "Zr", "Zr", "Zr", "Zr", "Rh", "Rh", "Rh", "Rh", "Rh", "Rh", "Rh", "Rh", "Rh", "Rh", "Rh", "Rh", "Rh", "Rh", "Rh"], "cartesian_positions_angstrom": [[-0.176, 2.897, -15.069], [-4.676, 9.18, -15.026], [-5.51, 3.596, -14.984], [0.688, 8.484, -14.978], [-2.809, 3.322, -14.876], [3.462, 7.988, -14.923], [-2.009, 8.762, -14.854], [-5.304, 6.446, -14.831], [-2.365, 6.066, -14.834], [0.487, 5.661, -14.788], [1.52, 3.915, -13.104], [-6.723, 5.197, -13.062], [-4.075, 4.996, -12.89], [1.922, 6.972, -13.029], [-0.985, 4.372, -12.742], [-3.809, 7.772, -12.611], [-3.463, 10.714, -12.611], [-0.487, 7.119, -12.615], [-3.0, 2.982, -12.551], [-1.702, 9.095, -12.58], [-1.292, 1.398, -12.623], [-2.489, 6.035, -11.383], [-5.328, 3.672, -11.214], [-5.746, 6.254, -11.152], [1.715, 5.378, -11.294], [0.066, 9.397, -10.777], [-0.27, 3.112, -10.814], [-3.739, 9.16, -10.57], [0.093, 6.952, -10.217], [-0.404, 0.303, -10.301], [-2.154, 2.099, -9.201], [-1.737, 9.652, -9.187], [2.084, 5.884, -8.976], [-1.836, 5.992, -9.044], [-6.233, 5.822, -8.946], [-1.982, 3.979, -7.708], [-5.875, 3.805, -7.695], [2.047, 7.936, -7.628], [-2.002, 7.862, -7.596], [1.915, 3.897, -7.596], [0.012, 7.845, -6.274], [-3.92, 3.932, -6.272], [-3.951, 7.841, -6.225], [0.055, -0.015, -6.228], [-0.051, 3.928, -6.245], [-3.921, 1.96, -4.852], [-3.921, 5.881, -4.852], [-3.921, 9.802, -4.852], [0.0, 1.96, -4.852], [0.0, 5.881, -4.852], [1.96, 5.881, -3.465], [-1.96, 1.96, -3.465], [-1.96, 5.881, -3.465], [-1.96, 9.802, -3.465], [-5.881, 5.881, -3.465], [1.96, 7.841, -2.079], [-1.96, 3.921, -2.079], [-1.96, 7.841, -2.079], [-5.881, 3.921, -2.079], [1.96, 3.921, -2.079], [-3.921, 7.841, -0.693], [0.0, 0.0, -0.693], [0.0, 3.921, -0.693], [0.0, 7.841, -0.693], [-3.921, 3.921, -0.693], [-3.921, 9.802, 0.693], [0.0, 1.96, 0.693], [0.0, 5.881, 0.693], [-3.921, 1.96, 0.693], [-3.921, 5.881, 0.693], [-1.96, 5.881, 2.079], [-1.96, 9.802, 2.079], [-5.881, 5.881, 2.079], [1.96, 5.881, 2.079], [-1.96, 1.96, 2.079], [-1.96, 7.841, 3.465], [-5.881, 3.921, 3.465], [1.96, 3.921, 3.465], [1.96, 7.841, 3.465], [-1.96, 3.921, 3.465], [0.0, 3.921, 4.852], [0.0, 7.841, 4.852], [-3.921, 3.921, 4.852], [-3.921, 7.841, 4.852], [0.0, 0.0, 4.852], [-1.882, 2.802, 7.319], [0.037, 5.862, 6.301], [-4.01, 1.976, 6.196], [-3.804, 5.848, 6.256], [-4.061, 9.782, 6.22], [0.084, 1.982, 6.235], [-2.186, 9.524, 7.661], [-4.347, 3.285, 8.698], [-1.892, 5.183, 7.602], [1.931, 6.127, 7.819], [-5.214, 6.028, 8.173], [-1.96, 2.323, 9.68], [0.365, 2.311, 8.65], [0.821, 7.824, 9.285], [4.448, 7.63, 8.933], [-1.559, 8.476, 9.672], [-3.922, 7.813, 9.255], [0.902, 4.586, 9.596], [-1.678, 5.327, 10.032], [-4.709, 5.292, 10.458], [-2.121, 11.056, 10.986], [2.847, 6.009, 10.123], [2.35, 8.481, 11.342], [-3.281, 3.684, 11.314], [-0.041, 6.572, 11.262], [-5.64, 7.238, 11.338], [-0.138, 9.193, 11.51], [-2.947, 6.625, 11.423], [0.729, 1.4, 11.339], [-0.553, 3.524, 11.292], [-3.254, 8.971, 11.493], [-0.977, 10.405, 13.461], [-1.789, 5.01, 13.41], [0.932, 4.772, 13.458], [1.299, 7.449, 13.55], [-4.551, 5.384, 13.466], [-3.808, 10.99, 13.475], [-4.156, 8.22, 13.518], [-2.159, 2.337, 13.582], [0.551, 1.974, 13.552], [-1.431, 7.696, 13.597], [2.502, 5.862, 15.43], [0.153, 8.961, 15.499], [-6.119, 4.259, 15.413], [-0.628, 3.528, 15.473], [-3.014, 6.593, 15.44], [-2.599, 9.376, 15.432], [2.91, 8.592, 15.469], [-3.383, 3.873, 15.439], [-5.736, 7.028, 15.438], [-0.252, 6.213, 15.478], [-3.769, 10.926, 17.409], [-2.196, 2.328, 17.427], [-4.563, 5.457, 17.418], [0.938, 4.667, 17.436], [-1.437, 7.796, 17.432], [-4.173, 8.201, 17.42], [1.329, 7.391, 17.449], [-1.024, 10.544, 17.418], [0.544, 1.935, 17.431], [-1.822, 5.052, 17.438], [2.512, 5.832, 19.441], [0.157, 8.969, 19.382], [-6.142, 4.272, 19.367], [-0.632, 3.509, 19.441], [-2.996, 6.634, 19.398], [-2.604, 9.38, 19.401], [2.897, 8.587, 19.393], [-3.378, 3.867, 19.4], [-5.734, 7.067, 19.412], [-0.248, 6.19, 19.428]]}, "structure_relaxed_in_r2scan": {"lattice_angstrom": [[3.921, 7.841, 0.0], [-7.841, 3.921, 0.0], [3.336, -1.287, 36.175]], "species": ["Zr", "Zr", "Zr", "Zr", "Rh", "Rh", "Rh", "Rh", "Zr", "Rh", "Si", "Si", "Rh", "Si", "Rh", "Rh", "Rh", "Rh", "Si", "Si", "Rh", "Ge", "Ge", "Rh", "Rh", "Rh", "Ge", "Ge", "Ge", "Zr", "Si", "Si", "Si", "Si", "Si", "Ge", "Ge", "Ge", "Ge", "Ge", "Si", "Si", "Si", "Si", "Si", "Ge", "Ge", "Ge", "Ge", "Ge", "Si", "Si", "Si", "Si", "Si", "Ge", "Ge", "Ge", "Ge", "Ge", "Si", "Si", "Si", "Si", "Si", "Ge", "Ge", "Ge", "Ge", "Ge", "Si", "Si", "Si", "Si", "Si", "Ge", "Ge", "Ge", "Ge", "Ge", "Si", "Si", "Si", "Si", "Si", "Si", "Ge", "Ge", "Ge", "Ge", "Ge", "Si", "Zr", "Si", "Si", "Si", "Ge", "Rh", "Ge", "Ge", "Rh", "Ge", "Ge", "Si", "Si", "Rh", "Rh", "Rh", "Rh", "Rh", "Rh", "Si", "Rh", "Si", "Rh", "Si", "Rh", "Rh", "Zr", "Rh", "Zr", "Zr", "Rh", "Zr", "Rh", "Zr", "Rh", "Rh", "Rh", "Rh", "Rh", "Rh", "Rh", "Rh", "Rh", "Rh", "Zr", "Zr", "Zr", "Zr", "Zr", "Rh", "Rh", "Rh", "Rh", "Rh", "Rh", "Rh", "Rh", "Rh", "Rh", "Rh", "Rh", "Rh", "Rh", "Rh"], "cartesian_positions_angstrom": [[-0.173, 2.809, -14.957], [-4.684, 9.146, -14.938], [-5.51, 3.537, -14.888], [0.727, 8.402, -14.809], [-2.799, 3.263, -14.834], [3.467, 7.948, -14.774], [-2.008, 8.7, -14.797], [-5.284, 6.362, -14.693], [-2.334, 5.993, -14.738], [0.486, 5.576, -14.672], [1.544, 3.878, -13.059], [-6.728, 5.094, -12.926], [-3.972, 4.828, -12.831], [1.879, 6.836, -12.795], [-0.992, 4.201, -12.637], [-3.718, 7.705, -12.612], [-3.5, 10.614, -12.537], [-0.544, 6.972, -12.511], [-2.932, 2.755, -12.564], [-1.669, 9.022, -12.549], [-1.179, 1.205, -12.243], [-2.527, 5.944, -11.29], [-5.282, 3.525, -11.221], [-5.566, 6.224, -11.165], [1.402, 5.124, -11.124], [0.028, 9.286, -10.764], [-0.098, 3.011, -10.63], [-3.892, 9.096, -10.546], [0.035, 6.88, -10.067], [0.136, 0.118, -9.948], [-2.098, 1.955, -9.325], [-1.757, 9.669, -9.204], [2.107, 5.883, -8.964], [-1.911, 5.94, -8.96], [-6.106, 5.991, -8.934], [-1.96, 3.864, -7.757], [-5.857, 3.827, -7.671], [2.025, 7.945, -7.662], [-2.034, 7.878, -7.591], [1.954, 3.977, -7.516], [-0.007, 7.848, -6.271], [-3.883, 3.923, -6.285], [-3.933, 7.85, -6.177], [0.038, -0.004, -6.234], [-0.06, 3.921, -6.242], [-3.921, 1.96, -4.852], [-3.921, 5.881, -4.852], [-3.921, 9.802, -4.852], [0.0, 1.96, -4.852], [0.0, 5.881, -4.852], [1.96, 5.881, -3.465], [-1.96, 1.96, -3.465], [-1.96, 5.881, -3.465], [-1.96, 9.802, -3.465], [-5.881, 5.881, -3.465], [1.96, 7.841, -2.079], [-1.96, 3.921, -2.079], [-1.96, 7.841, -2.079], [-5.881, 3.921, -2.079], [1.96, 3.921, -2.079], [-3.921, 7.841, -0.693], [0.0, 0.0, -0.693], [0.0, 3.921, -0.693], [0.0, 7.841, -0.693], [-3.921, 3.921, -0.693], [-3.921, 9.802, 0.693], [0.0, 1.96, 0.693], [0.0, 5.881, 0.693], [-3.921, 1.96, 0.693], [-3.921, 5.881, 0.693], [-1.96, 5.881, 2.079], [-1.96, 9.802, 2.079], [-5.881, 5.881, 2.079], [1.96, 5.881, 2.079], [-1.96, 1.96, 2.079], [-1.96, 7.841, 3.465], [-5.881, 3.921, 3.465], [1.96, 3.921, 3.465], [1.96, 7.841, 3.465], [-1.96, 3.921, 3.465], [0.0, 3.921, 4.852], [0.0, 7.841, 4.852], [-3.921, 3.921, 4.852], [-3.921, 7.841, 4.852], [0.0, 0.0, 4.852], [-1.89, 2.817, 7.318], [0.031, 5.852, 6.306], [-3.988, 1.978, 6.213], [-3.837, 5.841, 6.28], [-4.061, 9.79, 6.222], [0.057, 1.984, 6.193], [-2.167, 9.577, 7.643], [-4.322, 3.38, 8.676], [-1.901, 5.191, 7.603], [1.932, 6.12, 7.82], [-5.265, 6.123, 8.198], [-1.982, 2.309, 9.689], [0.295, 2.313, 8.572], [0.799, 7.822, 9.317], [4.475, 7.67, 8.924], [-1.546, 8.62, 9.686], [-3.87, 7.837, 9.278], [0.91, 4.559, 9.623], [-1.716, 5.277, 10.038], [-4.779, 5.34, 10.499], [-2.184, 11.11, 11.008], [2.868, 6.024, 10.083], [2.337, 8.454, 11.338], [-3.324, 3.742, 11.316], [-0.074, 6.557, 11.242], [-5.636, 7.281, 11.382], [-0.11, 9.217, 11.565], [-2.929, 6.645, 11.424], [0.694, 1.427, 11.463], [-0.57, 3.511, 11.307], [-3.31, 8.988, 11.542], [-0.974, 10.463, 13.48], [-1.79, 5.034, 13.403], [0.933, 4.816, 13.501], [1.294, 7.479, 13.554], [-4.532, 5.416, 13.503], [-3.8, 11.009, 13.532], [-4.162, 8.219, 13.558], [-2.153, 2.354, 13.606], [0.574, 2.04, 13.634], [-1.428, 7.734, 13.618], [2.507, 5.888, 15.451], [0.154, 8.975, 15.519], [-6.108, 4.29, 15.424], [-0.632, 3.564, 15.503], [-3.002, 6.622, 15.455], [-2.584, 9.399, 15.432], [2.917, 8.624, 15.476], [-3.378, 3.893, 15.463], [-5.718, 7.07, 15.489], [-0.251, 6.24, 15.5], [-3.767, 10.951, 17.43], [-2.197, 2.346, 17.454], [-4.554, 5.478, 17.446], [0.949, 4.705, 17.467], [-1.438, 7.823, 17.453], [-4.167, 8.222, 17.456], [1.324, 7.429, 17.471], [-1.029, 10.572, 17.426], [0.539, 1.965, 17.452], [-1.817, 5.077, 17.459], [2.527, 5.861, 19.473], [0.154, 9.009, 19.407], [-6.141, 4.289, 19.389], [-0.644, 3.541, 19.455], [-2.988, 6.646, 19.435], [-2.604, 9.415, 19.433], [2.905, 8.605, 19.428], [-3.387, 3.889, 19.428], [-5.716, 7.094, 19.434], [-0.253, 6.215, 19.456]]}}, {"contact_face": "(100)", "contact_strains_percent": [-0.2, -0.2], "area_angstrom2": 61.5, "formula": "Ge36Rh43Si41Zr13", "electron_barrier_eV": 0.5, "hole_barrier_eV": 0.53, "interface_energy_J_per_m2": -0.42, "rough_electron_barriers_at_the_semiconductors_upper_and_lower_faces_from_the_field_in_its_middle_eV": [0.63, 0.38], "k_mesh": [4, 4, 1], "largest_force_eV_per_angstrom": 0.063, "relaxation_settled": true, "thickest_mixed_layer_angstrom": 2.6, "contact_atoms": 56, "contact_atoms_over_3.6_angstrom_from_the_semiconductors": 25, "structure_from_the_learned_potential": {"lattice_angstrom": [[7.841, 0.0, 0.0], [0.0, 7.841, 0.0], [-0.096, -0.011, 39.621]], "species": ["Zr", "Zr", "Zr", "Zr", "Rh", "Rh", "Rh", "Rh", "Si", "Si", "Si", "Si", "Rh", "Rh", "Rh", "Rh", "Rh", "Rh", "Rh", "Rh", "Zr", "Ge", "Ge", "Ge", "Ge", "Si", "Si", "Si", "Si", "Ge", "Ge", "Ge", "Ge", "Si", "Si", "Si", "Si", "Ge", "Ge", "Ge", "Ge", "Si", "Si", "Si", "Si", "Ge", "Ge", "Ge", "Ge", "Si", "Si", "Si", "Si", "Ge", "Ge", "Ge", "Ge", "Si", "Si", "Si", "Si", "Ge", "Ge", "Ge", "Ge", "Si", "Si", "Si", "Si", "Ge", "Ge", "Ge", "Ge", "Si", "Si", "Si", "Si", "Ge", "Ge", "Ge", "Ge", "Si", "Si", "Si", "Si", "Ge", "Ge", "Ge", "Ge", "Si", "Si", "Si", "Si", "Rh", "Rh", "Rh", "Rh", "Rh", "Rh", "Rh", "Si", "Zr", "Zr", "Rh", "Rh", "Rh", "Rh", "Zr", "Zr", "Rh", "Rh", "Rh", "Rh", "Rh", "Rh", "Rh", "Rh", "Zr", "Zr", "Zr", "Zr", "Rh", "Rh", "Rh", "Rh", "Rh", "Rh", "Rh", "Rh", "Rh", "Rh", "Rh", "Rh"], "cartesian_positions_angstrom": [[0.044, 0.008, -15.341], [4.02, 3.927, -15.319], [3.887, 0.011, -15.239], [0.322, 3.931, -15.248], [5.966, 5.876, -15.14], [5.967, 1.979, -15.14], [2.058, 5.914, -14.672], [2.055, 1.944, -14.664], [6.209, 3.924, -13.517], [5.797, 7.843, -13.325], [1.63, 7.848, -13.043], [2.442, 3.926, -13.014], [7.53, 6.376, -12.941], [7.523, 1.476, -12.935], [4.451, 5.363, -12.839], [4.449, 2.487, -12.841], [3.82, 7.846, -12.18], [0.158, 3.926, -11.989], [2.032, 1.99, -11.669], [2.033, 5.858, -11.668], [5.567, 3.927, -10.871], [7.73, 5.903, -10.509], [7.729, 1.953, -10.507], [4.058, 6.298, -10.374], [4.058, 1.55, -10.372], [1.958, 5.905, -9.143], [1.958, 1.941, -9.143], [5.938, 5.954, -8.93], [5.939, 1.894, -8.929], [1.976, 3.922, -7.752], [1.934, 7.843, -7.71], [5.871, 3.923, -7.592], [5.906, 7.844, -7.481], [3.872, 3.922, -6.258], [3.858, 0.001, -6.245], [0.054, 3.922, -6.276], [0.064, 0.001, -6.212], [3.921, 5.881, -4.852], [3.921, 1.96, -4.852], [0.0, 5.881, -4.852], [0.0, 1.96, -4.852], [5.881, 1.96, -3.465], [5.881, 5.881, -3.465], [1.96, 1.96, -3.465], [1.96, 5.881, -3.465], [5.881, 3.921, -2.079], [5.881, 0.0, -2.079], [1.96, 3.921, -2.079], [1.96, 0.0, -2.079], [0.0, 0.0, -0.693], [0.0, 3.921, -0.693], [3.921, 0.0, -0.693], [3.921, 3.921, -0.693], [0.0, 1.96, 0.693], [0.0, 5.881, 0.693], [3.921, 1.96, 0.693], [3.921, 5.881, 0.693], [1.96, 5.881, 2.079], [1.96, 1.96, 2.079], [5.881, 5.881, 2.079], [5.881, 1.96, 2.079], [1.96, 0.0, 3.465], [1.96, 3.921, 3.465], [5.881, 0.0, 3.465], [5.881, 3.921, 3.465], [3.921, 3.921, 4.852], [3.921, 0.0, 4.852], [7.841, 3.921, 4.852], [7.841, 0.0, 4.852], [3.925, 5.878, 6.243], [3.925, 1.961, 6.243], [7.836, 5.878, 6.244], [7.836, 1.961, 6.244], [1.96, 1.958, 7.624], [1.96, 5.875, 7.623], [5.879, 1.97, 7.646], [5.88, 5.864, 7.645], [1.96, 7.836, 9.009], [1.96, 3.916, 9.014], [5.881, 7.836, 9.019], [5.881, 3.915, 9.071], [0.003, 7.833, 10.409], [3.916, 7.834, 10.409], [3.889, 3.913, 10.449], [0.03, 3.912, 10.45], [0.07, 5.895, 11.789], [0.072, 1.926, 11.789], [3.851, 5.895, 11.789], [3.851, 1.928, 11.788], [5.879, 2.276, 13.059], [5.878, 5.552, 13.061], [1.956, 5.88, 13.373], [1.957, 1.946, 13.373], [4.074, 1.752, 14.433], [7.68, 1.749, 14.437], [4.074, 6.07, 14.434], [7.678, 6.074, 14.438], [1.959, 3.913, 14.574], [1.957, 7.833, 14.619], [5.879, 3.912, 14.647], [5.876, 7.835, 14.727], [3.914, 3.916, 16.504], [7.838, 3.916, 16.508], [1.955, 1.974, 16.572], [1.954, 5.855, 16.572], [5.875, 1.853, 16.577], [5.875, 5.976, 16.579], [0.085, 7.835, 16.665], [3.823, 7.836, 16.664], [1.957, 3.914, 18.554], [1.954, 7.835, 18.616], [5.876, 3.914, 18.501], [5.875, 7.835, 18.591], [7.836, 5.86, 18.557], [7.836, 1.97, 18.556], [3.916, 5.859, 18.555], [3.917, 1.971, 18.555], [7.824, 3.917, 20.491], [7.815, 7.838, 20.523], [3.939, 3.917, 20.499], [3.922, 7.837, 20.517], [1.956, 5.872, 20.544], [1.956, 1.96, 20.544], [5.874, 5.865, 20.533], [5.874, 1.967, 20.533], [1.976, 3.914, 22.469], [1.949, 7.837, 22.509], [5.905, 3.916, 22.509], [5.842, 7.836, 22.495], [7.85, 5.857, 22.495], [7.849, 1.975, 22.495], [3.902, 5.886, 22.504], [3.904, 1.946, 22.501]]}, "structure_relaxed_in_r2scan": {"lattice_angstrom": [[7.841, 0.0, 0.0], [0.0, 7.841, 0.0], [-0.101, -0.01, 39.593]], "species": ["Zr", "Zr", "Zr", "Zr", "Rh", "Rh", "Rh", "Rh", "Si", "Si", "Si", "Si", "Rh", "Rh", "Rh", "Rh", "Rh", "Rh", "Rh", "Rh", "Zr", "Ge", "Ge", "Ge", "Ge", "Si", "Si", "Si", "Si", "Ge", "Ge", "Ge", "Ge", "Si", "Si", "Si", "Si", "Ge", "Ge", "Ge", "Ge", "Si", "Si", "Si", "Si", "Ge", "Ge", "Ge", "Ge", "Si", "Si", "Si", "Si", "Ge", "Ge", "Ge", "Ge", "Si", "Si", "Si", "Si", "Ge", "Ge", "Ge", "Ge", "Si", "Si", "Si", "Si", "Ge", "Ge", "Ge", "Ge", "Si", "Si", "Si", "Si", "Ge", "Ge", "Ge", "Ge", "Si", "Si", "Si", "Si", "Ge", "Ge", "Ge", "Ge", "Si", "Si", "Si", "Si", "Rh", "Rh", "Rh", "Rh", "Rh", "Rh", "Rh", "Si", "Zr", "Zr", "Rh", "Rh", "Rh", "Rh", "Zr", "Zr", "Rh", "Rh", "Rh", "Rh", "Rh", "Rh", "Rh", "Rh", "Zr", "Zr", "Zr", "Zr", "Rh", "Rh", "Rh", "Rh", "Rh", "Rh", "Rh", "Rh", "Rh", "Rh", "Rh", "Rh"], "cartesian_positions_angstrom": [[0.05, 0.005, -15.366], [4.012, 3.925, -15.352], [3.898, 0.006, -15.247], [0.318, 3.926, -15.264], [5.972, 5.867, -15.154], [5.972, 1.984, -15.154], [2.06, 5.909, -14.628], [2.059, 1.942, -14.629], [6.198, 3.922, -13.535], [5.806, 7.842, -13.314], [1.629, 7.845, -13.036], [2.438, 3.924, -12.999], [7.54, 6.381, -12.969], [7.538, 1.465, -12.968], [4.466, 5.367, -12.884], [4.464, 2.48, -12.883], [3.82, 7.844, -12.202], [0.118, 3.923, -12.024], [2.038, 1.995, -11.677], [2.039, 5.851, -11.675], [5.533, 3.924, -10.886], [7.756, 5.896, -10.524], [7.756, 1.95, -10.524], [4.021, 6.335, -10.35], [4.021, 1.513, -10.351], [1.961, 5.902, -9.121], [1.961, 1.941, -9.121], [5.94, 5.959, -8.944], [5.94, 1.886, -8.944], [1.974, 3.921, -7.742], [1.932, 7.842, -7.702], [5.888, 3.922, -7.606], [5.887, 7.843, -7.488], [3.884, 3.921, -6.264], [3.854, 0.0, -6.237], [0.058, 3.921, -6.269], [0.054, 0.0, -6.212], [3.921, 5.881, -4.852], [3.921, 1.96, -4.852], [0.0, 5.881, -4.852], [0.0, 1.96, -4.852], [5.881, 1.96, -3.465], [5.881, 5.881, -3.465], [1.96, 1.96, -3.465], [1.96, 5.881, -3.465], [5.881, 3.921, -2.079], [5.881, 0.0, -2.079], [1.96, 3.921, -2.079], [1.96, 0.0, -2.079], [0.0, 0.0, -0.693], [0.0, 3.921, -0.693], [3.921, 0.0, -0.693], [3.921, 3.921, -0.693], [0.0, 1.96, 0.693], [0.0, 5.881, 0.693], [3.921, 1.96, 0.693], [3.921, 5.881, 0.693], [1.96, 5.881, 2.079], [1.96, 1.96, 2.079], [5.881, 5.881, 2.079], [5.881, 1.96, 2.079], [1.96, 0.0, 3.465], [1.96, 3.921, 3.465], [5.881, 0.0, 3.465], [5.881, 3.921, 3.465], [3.921, 3.921, 4.852], [3.921, 0.0, 4.852], [7.841, 3.921, 4.852], [7.841, 0.0, 4.852], [3.924, 5.878, 6.249], [3.924, 1.962, 6.249], [7.836, 5.878, 6.25], [7.836, 1.962, 6.25], [1.959, 1.958, 7.633], [1.959, 5.878, 7.633], [5.88, 1.97, 7.658], [5.88, 5.866, 7.658], [1.957, 7.838, 9.02], [1.958, 3.918, 9.025], [5.878, 7.838, 9.036], [5.879, 3.918, 9.087], [0.004, 7.837, 10.418], [3.909, 7.837, 10.418], [3.884, 3.916, 10.458], [0.033, 3.916, 10.459], [0.065, 5.896, 11.81], [0.066, 1.936, 11.81], [3.849, 5.896, 11.81], [3.849, 1.936, 11.809], [5.877, 2.255, 13.074], [5.877, 5.575, 13.074], [1.956, 5.896, 13.379], [1.956, 1.935, 13.38], [4.056, 1.789, 14.455], [7.698, 1.791, 14.457], [4.056, 6.042, 14.455], [7.698, 6.04, 14.458], [1.95, 3.916, 14.562], [1.957, 7.836, 14.622], [5.877, 3.916, 14.648], [5.875, 7.836, 14.736], [3.913, 3.915, 16.496], [7.842, 3.915, 16.501], [1.956, 1.972, 16.565], [1.956, 5.859, 16.565], [5.876, 1.881, 16.57], [5.876, 5.949, 16.57], [0.083, 7.836, 16.65], [3.825, 7.836, 16.653], [1.96, 3.915, 18.544], [1.954, 7.836, 18.586], [5.874, 3.915, 18.493], [5.877, 7.836, 18.559], [7.836, 5.86, 18.532], [7.836, 1.971, 18.532], [3.919, 5.854, 18.532], [3.919, 1.977, 18.532], [7.818, 3.915, 20.46], [7.814, 7.836, 20.486], [3.945, 3.916, 20.473], [3.926, 7.836, 20.48], [1.955, 5.874, 20.52], [1.956, 1.956, 20.519], [5.876, 5.869, 20.524], [5.876, 1.962, 20.524], [1.976, 3.915, 22.441], [1.942, 7.836, 22.479], [5.908, 3.916, 22.492], [5.838, 7.836, 22.484], [7.866, 5.855, 22.49], [7.866, 1.976, 22.49], [3.879, 5.892, 22.5], [3.879, 1.939, 22.499]]}}, {"contact_face": "(110)", "contact_strains_percent": [-0.2, -5.9], "area_angstrom2": 61.5, "formula": "Ge32Rh45Si37Zr15", "electron_barrier_eV": 0.83, "hole_barrier_eV": 0.21, "interface_energy_J_per_m2": -0.59, "rough_electron_barriers_at_the_semiconductors_upper_and_lower_faces_from_the_field_in_its_middle_eV": [0.7, 0.95], "depth_of_the_deepest_atom_whose_bonding_differs_from_the_bulks_angstrom": 4.1, "k_mesh": [6, 2, 1], "largest_force_eV_per_angstrom": 0.11, "relaxation_settled": true, "thickest_mixed_layer_angstrom": 2.8, "contact_atoms": 60, "contact_atoms_over_3.6_angstrom_from_the_semiconductors": 28, "structure_from_the_learned_potential": {"lattice_angstrom": [[3.921, 3.921, 0.0], [-7.841, 7.841, 0.0], [2.777, 0.704, 37.485]], "species": ["Rh", "Rh", "Rh", "Rh", "Rh", "Rh", "Zr", "Zr", "Zr", "Rh", "Rh", "Si", "Rh", "Si", "Si", "Rh", "Si", "Ge", "Ge", "Rh", "Si", "Rh", "Rh", "Rh", "Ge", "Ge", "Si", "Si", "Si", "Ge", "Ge", "Ge", "Ge", "Si", "Si", "Si", "Si", "Ge", "Ge", "Ge", "Ge", "Si", "Si", "Si", "Si", "Ge", "Ge", "Ge", "Ge", "Si", "Si", "Si", "Si", "Ge", "Ge", "Ge", "Ge", "Si", "Si", "Si", "Si", "Ge", "Ge", "Ge", "Ge", "Si", "Si", "Si", "Si", "Ge", "Ge", "Ge", "Ge", "Si", "Si", "Si", "Si", "Ge", "Ge", "Ge", "Ge", "Si", "Rh", "Si", "Rh", "Rh", "Rh", "Zr", "Zr", "Zr", "Si", "Si", "Si", "Rh", "Rh", "Rh", "Rh", "Rh", "Rh", "Rh", "Rh", "Rh", "Zr", "Zr", "Zr", "Rh", "Rh", "Rh", "Rh", "Rh", "Rh", "Zr", "Zr", "Zr", "Rh", "Rh", "Rh", "Rh", "Rh", "Rh", "Rh", "Rh", "Rh", "Zr", "Zr", "Zr", "Rh", "Rh", "Rh"], "cartesian_positions_angstrom": [[-1.392, 5.123, -15.378], [1.073, 2.552, -15.295], [0.544, 7.058, -15.286], [3.057, 4.516, -15.244], [-2.18, 9.652, -15.098], [-4.108, 7.74, -15.053], [-1.702, 7.274, -13.898], [-4.67, 10.137, -13.8], [0.852, 4.872, -13.793], [-6.528, 8.013, -13.552], [-3.724, 5.347, -13.525], [-1.93, 3.884, -13.499], [-0.351, 2.28, -13.1], [-2.017, 9.828, -12.685], [-4.247, 7.58, -12.614], [-1.534, 5.701, -11.554], [1.352, 3.122, -11.535], [-0.15, 0.436, -11.461], [-0.004, 7.565, -11.372], [1.521, 5.543, -11.125], [-0.952, 3.538, -11.107], [-2.675, 8.356, -11.086], [-5.608, 8.909, -11.006], [-4.227, 5.952, -10.769], [-3.906, 10.192, -9.962], [-2.314, 5.92, -9.214], [1.233, 1.895, -8.966], [-1.282, 1.985, -8.992], [-5.654, 5.928, -8.959], [1.953, 3.905, -7.705], [-1.925, 3.936, -7.689], [-1.954, 7.842, -7.655], [-5.914, 7.872, -7.552], [3.871, 3.881, -6.226], [0.006, 3.97, -6.269], [-3.893, 3.892, -6.282], [-3.905, 7.867, -6.246], [0.0, 1.96, -4.852], [0.0, 5.881, -4.852], [-3.921, 5.881, -4.852], [-3.921, 9.802, -4.852], [-1.96, 9.802, -3.465], [1.96, 1.96, -3.465], [-1.96, 1.96, -3.465], [-1.96, 5.881, -3.465], [-5.881, 7.841, -2.079], [1.96, 3.921, -2.079], [-1.96, 3.921, -2.079], [-1.96, 7.841, -2.079], [-3.921, 3.921, -0.693], [-3.921, 7.841, -0.693], [3.921, 3.921, -0.693], [0.0, 3.921, -0.693], [-3.921, 5.881, 0.693], [-3.921, 9.802, 0.693], [0.0, 1.96, 0.693], [0.0, 5.881, 0.693], [-1.96, 1.96, 2.079], [-1.96, 5.881, 2.079], [-5.881, 5.881, 2.079], [1.96, 1.96, 2.079], [-1.96, 3.921, 3.465], [-1.96, 7.841, 3.465], [-5.881, 7.841, 3.465], [1.96, 3.921, 3.465], [3.921, 3.921, 4.852], [0.0, 3.921, 4.852], [0.0, 7.841, 4.852], [-3.921, 7.841, 4.852], [-0.034, 1.956, 6.241], [0.044, 5.872, 6.29], [-3.846, 5.889, 6.207], [-3.97, 9.799, 6.263], [-5.844, 5.984, 7.508], [1.877, 1.995, 7.68], [2.002, 5.793, 7.743], [-1.91, 5.738, 7.751], [-6.16, 7.892, 9.139], [1.93, 3.868, 9.233], [-1.702, 3.76, 9.254], [-0.666, 6.981, 9.61], [-3.405, 5.899, 9.643], [-1.733, 9.26, 9.671], [-4.047, 8.756, 9.98], [-3.965, 11.013, 10.718], [0.094, 4.369, 10.908], [-2.551, 7.279, 11.298], [-0.272, 1.787, 11.868], [-3.027, 4.225, 11.927], [-5.36, 6.898, 12.087], [1.914, 3.482, 12.209], [-3.708, 9.132, 12.382], [-0.91, 6.032, 12.455], [1.356, 5.724, 13.238], [-5.92, 9.195, 13.493], [-1.354, 8.415, 13.53], [-0.727, 3.882, 13.518], [-3.896, 11.201, 13.542], [-3.224, 6.361, 13.679], [-2.945, 4.079, 14.965], [-5.548, 6.824, 14.938], [-0.39, 1.649, 14.983], [1.59, 3.57, 15.134], [-3.623, 8.764, 15.158], [-0.949, 6.135, 15.237], [-5.918, 9.097, 16.445], [-0.69, 3.85, 16.527], [-3.289, 6.446, 16.47], [-3.935, 11.077, 16.44], [1.306, 5.818, 16.548], [-1.316, 8.448, 16.457], [-0.324, 1.564, 17.948], [-2.987, 4.206, 17.946], [-5.569, 6.801, 17.881], [1.633, 3.514, 17.934], [-1.025, 6.173, 17.963], [-3.607, 8.757, 17.898], [-3.893, 11.004, 19.357], [1.268, 5.836, 19.339], [-1.357, 8.465, 19.392], [-5.849, 9.037, 19.364], [-0.694, 3.886, 19.357], [-3.32, 6.503, 19.393], [1.626, 3.513, 20.677], [-1.036, 6.185, 20.835], [-3.6, 8.74, 20.888], [-0.32, 1.573, 20.753], [-2.998, 4.227, 20.833], [-5.566, 6.782, 20.904]]}, "structure_relaxed_in_r2scan": {"lattice_angstrom": [[3.921, 3.921, 0.0], [-7.841, 7.841, 0.0], [2.816, 0.72, 37.509]], "species": ["Rh", "Rh", "Rh", "Rh", "Rh", "Rh", "Zr", "Zr", "Zr", "Rh", "Rh", "Si", "Rh", "Si", "Si", "Rh", "Si", "Ge", "Ge", "Rh", "Si", "Rh", "Rh", "Rh", "Ge", "Ge", "Si", "Si", "Si", "Ge", "Ge", "Ge", "Ge", "Si", "Si", "Si", "Si", "Ge", "Ge", "Ge", "Ge", "Si", "Si", "Si", "Si", "Ge", "Ge", "Ge", "Ge", "Si", "Si", "Si", "Si", "Ge", "Ge", "Ge", "Ge", "Si", "Si", "Si", "Si", "Ge", "Ge", "Ge", "Ge", "Si", "Si", "Si", "Si", "Ge", "Ge", "Ge", "Ge", "Si", "Si", "Si", "Si", "Ge", "Ge", "Ge", "Ge", "Si", "Rh", "Si", "Rh", "Rh", "Rh", "Zr", "Zr", "Zr", "Si", "Si", "Si", "Rh", "Rh", "Rh", "Rh", "Rh", "Rh", "Rh", "Rh", "Rh", "Zr", "Zr", "Zr", "Rh", "Rh", "Rh", "Rh", "Rh", "Rh", "Zr", "Zr", "Zr", "Rh", "Rh", "Rh", "Rh", "Rh", "Rh", "Rh", "Rh", "Rh", "Zr", "Zr", "Zr", "Rh", "Rh", "Rh"], "cartesian_positions_angstrom": [[-1.455, 5.146, -15.375], [1.058, 2.538, -15.337], [0.488, 7.092, -15.302], [3.056, 4.525, -15.22], [-2.194, 9.649, -15.079], [-4.128, 7.753, -15.003], [-1.693, 7.269, -13.868], [-4.714, 10.164, -13.796], [0.843, 4.866, -13.864], [-6.526, 7.994, -13.553], [-3.723, 5.356, -13.503], [-1.959, 3.817, -13.55], [-0.292, 2.331, -13.12], [-2.038, 9.821, -12.687], [-4.246, 7.599, -12.603], [-1.559, 5.756, -11.504], [1.397, 3.191, -11.527], [-0.156, 0.49, -11.442], [0.013, 7.609, -11.357], [1.56, 5.639, -11.084], [-0.891, 3.606, -11.149], [-2.695, 8.407, -11.043], [-5.581, 8.961, -11.016], [-4.208, 5.966, -10.745], [-3.935, 10.238, -9.902], [-2.335, 5.918, -9.154], [1.196, 1.927, -8.97], [-1.3, 1.958, -8.963], [-5.648, 5.896, -8.94], [1.959, 3.893, -7.684], [-1.914, 3.908, -7.663], [-1.959, 7.845, -7.615], [-5.923, 7.88, -7.582], [3.881, 3.876, -6.216], [0.014, 3.967, -6.245], [-3.886, 3.895, -6.256], [-3.927, 7.867, -6.237], [0.0, 1.96, -4.852], [0.0, 5.881, -4.852], [-3.921, 5.881, -4.852], [-3.921, 9.802, -4.852], [-1.96, 9.802, -3.465], [1.96, 1.96, -3.465], [-1.96, 1.96, -3.465], [-1.96, 5.881, -3.465], [-5.881, 7.841, -2.079], [1.96, 3.921, -2.079], [-1.96, 3.921, -2.079], [-1.96, 7.841, -2.079], [-3.921, 3.921, -0.693], [-3.921, 7.841, -0.693], [3.921, 3.921, -0.693], [0.0, 3.921, -0.693], [-3.921, 5.881, 0.693], [-3.921, 9.802, 0.693], [0.0, 1.96, 0.693], [0.0, 5.881, 0.693], [-1.96, 1.96, 2.079], [-1.96, 5.881, 2.079], [-5.881, 5.881, 2.079], [1.96, 1.96, 2.079], [-1.96, 3.921, 3.465], [-1.96, 7.841, 3.465], [-5.881, 7.841, 3.465], [1.96, 3.921, 3.465], [3.921, 3.921, 4.852], [0.0, 3.921, 4.852], [0.0, 7.841, 4.852], [-3.921, 7.841, 4.852], [-0.062, 1.956, 6.246], [0.034, 5.862, 6.273], [-3.872, 5.88, 6.214], [-3.977, 9.802, 6.245], [-5.873, 5.973, 7.509], [1.879, 1.996, 7.638], [1.963, 5.773, 7.759], [-1.932, 5.712, 7.711], [-6.158, 7.983, 9.193], [1.933, 3.833, 9.252], [-1.759, 3.758, 9.259], [-0.752, 7.2, 9.407], [-3.37, 5.886, 9.679], [-1.768, 9.41, 9.692], [-4.045, 8.784, 10.047], [-3.941, 11.066, 10.74], [0.058, 4.289, 10.889], [-2.474, 7.294, 11.272], [-0.227, 1.807, 11.883], [-3.021, 4.261, 12.046], [-5.32, 7.015, 12.171], [1.948, 3.508, 12.219], [-3.611, 9.18, 12.412], [-0.876, 6.034, 12.435], [1.377, 5.705, 13.209], [-5.91, 9.25, 13.486], [-1.376, 8.497, 13.512], [-0.712, 3.891, 13.507], [-3.89, 11.232, 13.576], [-3.175, 6.418, 13.677], [-2.919, 4.11, 14.972], [-5.529, 6.876, 14.978], [-0.386, 1.693, 15.042], [1.59, 3.612, 15.157], [-3.613, 8.811, 15.192], [-0.903, 6.177, 15.231], [-5.912, 9.142, 16.488], [-0.686, 3.886, 16.549], [-3.261, 6.486, 16.469], [-3.929, 11.124, 16.447], [1.338, 5.859, 16.586], [-1.294, 8.486, 16.457], [-0.304, 1.598, 17.981], [-2.977, 4.244, 17.935], [-5.557, 6.838, 17.875], [1.636, 3.559, 17.956], [-1.006, 6.207, 17.968], [-3.599, 8.798, 17.922], [-3.884, 11.043, 19.368], [1.285, 5.878, 19.357], [-1.334, 8.501, 19.371], [-5.841, 9.07, 19.372], [-0.696, 3.912, 19.359], [-3.312, 6.532, 19.363], [1.618, 3.538, 20.7], [-1.035, 6.223, 20.838], [-3.567, 8.755, 20.892], [-0.322, 1.6, 20.77], [-3.01, 4.277, 20.839], [-5.529, 6.798, 20.903]]}}], "notes_on_the_results": {"notes": ["at hole barriers under 0.13 eV the Fermi level is inside r²SCAN's own valence band, whose holes may hold the barrier up", "in all of its cells the two crystals have mixed, so the interface isn't abrupt: the barrier there is that of the mixed layer found, and not of the contact's own crystal and face, and the interface energy includes the heat of that reaction, as far as this thin cell and short search let it go", "the search could add or remove atoms at the chemical potentials given, as if from a reservoir, and the interface energy includes what that gained; had the two crystals been their only source, with pure elements left over, the same cells would give −0.34 J/m², or less if those elements reacted in turn"]}, "run_times": ["structure search with the learned potential PET-MAD, 3 runs (129 to 156 atoms): 707 to 1,325 s each on 16 vCPUs (AMD EPYC).", "r²SCAN relaxation in our DFT code, 3 runs (129 to 156 atoms): 115 to 439 s each on 16 vCPUs (AMD EPYC, Intel Xeon).", "r²SCAN single point in our DFT code (156 atoms): 854 s on 16 vCPUs (AMD EPYC).", "r²SCAN single point in our DFT code, 2 runs (129 to 133 atoms): 215 to 277 s each on 16 vCPUs (AMD EPYC)."]}